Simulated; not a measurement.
{"series": "on β-Si₃N₄(0001) with 6.0 NH₂ and 6.0 NH per nm²: first M(NMe₂)₄ binds at N–H and loses NMe₂ as HNMe₂; then NH₃ replaces the grafted group's NMe₂ with NH₂, releasing HNMe₂; and in this step NH₃ replaces the grafted group's NMe₂ with NH₂, releasing HNMe₂", "what_changes": "the central atom M", "about": "These values are gathered from the members' own records, and the series may have further members that aren't given here. A pair of members is compared in the methods that have both. The methods disagree on it if two put it in opposite orders, each by more than any stated margin, and it's otherwise too close to tell if one is within that margin. Signs are counted likewise. A percentage is null where the mean size is within the margin. Agreement between methods doesn't show that they're right.", "quantities": [{"quantity": "the barrier from the lowest earlier minimum on the surface to the saddle, in eV", "methods_and_checks": ["Plane-wave PAW DFT on slabs in VASP 6.6.1, with no zero-point terms. A learned potential proposed the structures, r²SCAN+rVV10 converged them, and any other method is a single point on those. This sort of step missed our check against measurements. Against 4 measured apparent activation energies, of silanes with silica's OH and of water with Al–CH₃, with zero-point terms added, r²SCAN+rVV10 was off by 0.27 eV on average (31% of their mean size), and too low in 2. On the same structures the error was 0.26 eV (30%) in HSE06-D3(BJ), 0.28 eV (33%) in rev-vdW-DF2, 0.48 eV (56%) in RPBE. Of 5 differences over 0.3 eV between those cases, r²SCAN+rVV10 had the right sign in 3, and was off by 0.45 eV (55%) on average. One reference was measured in supercritical CO₂, and one is our slope through two measured rates. No barrier of a metal precursor, or on a nitride, was checked. As a rough test of energies, one molecule's ligand exchanges in r²SCAN+rVV10 released this share of a whole cycle's measured heat, which includes the film's condensation: 72% for Al₂O₃. These checks, and any counts of repeated searches, are from calculations in our DFT code, another code. On our DFT code's structures for 81 cases, VASP's barriers and energies differed from that code's by a mean 0.016 eV in r²SCAN+rVV10 (1.4% of their mean size), by 0.009 eV or less in HSE06-D3(BJ) and RPBE (under 1%), and by 0.031 eV in rev-vdW-DF2 (3%). In the 38 quickest of 64 cases that were repeated whole, r²SCAN+rVV10's values differed by a median 0.013 eV (1%). But three of those searches ended with another path or site, and had values up to fourfold, or 1.5 eV, apart. RPBE has no dispersion term, so can put a state that dispersion binds, as it does a large adsorbed molecule, far too high. The methods' agreement is therefore also counted without it. A value “on a cluster” is a hybrid's on the slab, corrected to the named method on a cluster that is cut from it, and so isn't independent of that hybrid's."], "members": [{"member": "Ti", "r²SCAN+rVV10": 0.93, "CCSD(T) on a cluster": 1.07, "HSE06-D3(BJ)": 1.02, "rev-vdW-DF2": 0.95, "RPBE": 1.26, "ωB97M-V on a cluster": 1.08}, {"member": "Zr", "r²SCAN+rVV10": 0.84, "CCSD(T) on a cluster": 0.97, "HSE06-D3(BJ)": 0.86, "rev-vdW-DF2": 0.81, "RPBE": 0.8, "ωB97M-V on a cluster": 0.95}], "agreement": {"margin": 0.03, "all methods but CCSD(T) on a cluster and RPBE and ωB97M-V on a cluster": {"on_each_member's_sign": {"agree": 2, "disagree": 0}, "on_each_pair's_order": {"agree": 1, "disagree": 0}}, "all methods": {"on_each_member's_sign": {"agree": 2, "disagree": 0}, "on_each_pair's_order": {"agree": 1, "disagree": 0}}, "HSE06-D3(BJ) against r²SCAN+rVV10": {"on_each_member's_sign": {"agree": 2, "disagree": 0}, "on_each_pair's_order": {"agree": 1, "disagree": 0}, "mean_difference": 0.055, "mean_absolute_difference_as_percent_of_the_mean_size": 6.2, "mean_absolute_difference_in_changes_between_members_as_percent_of_their_mean_size": 77.8}, "rev-vdW-DF2 against r²SCAN+rVV10": {"on_each_member's_sign": {"agree": 2, "disagree": 0}, "on_each_pair's_order": {"agree": 1, "disagree": 0}, "mean_difference": -0.005, "mean_absolute_difference_as_percent_of_the_mean_size": 2.8, "mean_absolute_difference_in_changes_between_members_as_percent_of_their_mean_size": 55.6}, "CCSD(T) on a cluster against r²SCAN+rVV10": {"on_each_member's_sign": {"agree": 2, "disagree": 0}, "on_each_pair's_order": {"agree": 1, "disagree": 0}, "mean_difference": 0.135, "mean_absolute_difference_as_percent_of_the_mean_size": 15.3, "mean_absolute_difference_in_changes_between_members_as_percent_of_their_mean_size": 11.1}, "RPBE against r²SCAN+rVV10": {"on_each_member's_sign": {"agree": 2, "disagree": 0}, "on_each_pair's_order": {"agree": 1, "disagree": 0}, "mean_difference": 0.145, "mean_absolute_difference_as_percent_of_the_mean_size": 20.9, "mean_absolute_difference_in_changes_between_members_as_percent_of_their_mean_size": 411.1}, "ωB97M-V on a cluster against r²SCAN+rVV10": {"on_each_member's_sign": {"agree": 2, "disagree": 0}, "on_each_pair's_order": {"agree": 1, "disagree": 0}, "mean_difference": 0.13, "mean_absolute_difference_as_percent_of_the_mean_size": 14.7, "mean_absolute_difference_in_changes_between_members_as_percent_of_their_mean_size": 44.4}}}, {"quantity": "the largest rise on the whole way from the reactants to the products, any desorption included, in eV", "methods_and_checks": ["Plane-wave PAW DFT on slabs in VASP 6.6.1, with no zero-point terms. A learned potential proposed the structures, r²SCAN+rVV10 converged them, and any other method is a single point on those. This sort of step missed our check against measurements. Against 4 measured apparent activation energies, of silanes with silica's OH and of water with Al–CH₃, with zero-point terms added, r²SCAN+rVV10 was off by 0.27 eV on average (31% of their mean size), and too low in 2. On the same structures the error was 0.26 eV (30%) in HSE06-D3(BJ), 0.28 eV (33%) in rev-vdW-DF2, 0.48 eV (56%) in RPBE. Of 5 differences over 0.3 eV between those cases, r²SCAN+rVV10 had the right sign in 3, and was off by 0.45 eV (55%) on average. One reference was measured in supercritical CO₂, and one is our slope through two measured rates. No barrier of a metal precursor, or on a nitride, was checked. As a rough test of energies, one molecule's ligand exchanges in r²SCAN+rVV10 released this share of a whole cycle's measured heat, which includes the film's condensation: 72% for Al₂O₃. These checks, and any counts of repeated searches, are from calculations in our DFT code, another code. On our DFT code's structures for 81 cases, VASP's barriers and energies differed from that code's by a mean 0.016 eV in r²SCAN+rVV10 (1.4% of their mean size), by 0.009 eV or less in HSE06-D3(BJ) and RPBE (under 1%), and by 0.031 eV in rev-vdW-DF2 (3%). In the 38 quickest of 64 cases that were repeated whole, r²SCAN+rVV10's values differed by a median 0.013 eV (1%). But three of those searches ended with another path or site, and had values up to fourfold, or 1.5 eV, apart. RPBE has no dispersion term, so can put a state that dispersion binds, as it does a large adsorbed molecule, far too high. The methods' agreement is therefore also counted without it. A value “on a cluster” is a hybrid's on the slab, corrected to the named method on a cluster that is cut from it, and so isn't independent of that hybrid's."], "members": [{"member": "Ti", "r²SCAN+rVV10": 0.93, "CCSD(T) on a cluster": 1.07, "HSE06-D3(BJ)": 1.02, "rev-vdW-DF2": 0.95, "RPBE": 1.3, "ωB97M-V on a cluster": 1.08}, {"member": "Zr", "r²SCAN+rVV10": 1.01, "CCSD(T) on a cluster": 1.0, "HSE06-D3(BJ)": 0.92, "rev-vdW-DF2": 0.9, "RPBE": 0.8, "ωB97M-V on a cluster": 0.95}], "agreement": {"margin": 0.03, "all methods but CCSD(T) on a cluster and RPBE and ωB97M-V on a cluster": {"on_each_member's_sign": {"agree": 2, "disagree": 0}, "on_each_pair's_order": {"agree": 0, "disagree": 1}}, "all methods": {"on_each_member's_sign": {"agree": 2, "disagree": 0}, "on_each_pair's_order": {"agree": 0, "disagree": 1}}, "HSE06-D3(BJ) against r²SCAN+rVV10": {"on_each_member's_sign": {"agree": 2, "disagree": 0}, "on_each_pair's_order": {"agree": 0, "disagree": 1}, "mean_difference": 0.0, "mean_absolute_difference_as_percent_of_the_mean_size": 9.3, "mean_absolute_difference_in_changes_between_members_as_percent_of_their_mean_size": 225.0}, "rev-vdW-DF2 against r²SCAN+rVV10": {"on_each_member's_sign": {"agree": 2, "disagree": 0}, "on_each_pair's_order": {"agree": 0, "disagree": 1}, "mean_difference": -0.045, "mean_absolute_difference_as_percent_of_the_mean_size": 6.7, "mean_absolute_difference_in_changes_between_members_as_percent_of_their_mean_size": 162.5}, "CCSD(T) on a cluster against r²SCAN+rVV10": {"on_each_member's_sign": {"agree": 2, "disagree": 0}, "on_each_pair's_order": {"agree": 0, "disagree": 1}, "mean_difference": 0.065, "mean_absolute_difference_as_percent_of_the_mean_size": 7.7, "mean_absolute_difference_in_changes_between_members_as_percent_of_their_mean_size": 187.5}, "RPBE against r²SCAN+rVV10": {"on_each_member's_sign": {"agree": 2, "disagree": 0}, "on_each_pair's_order": {"agree": 0, "disagree": 1}, "mean_difference": 0.08, "mean_absolute_difference_as_percent_of_the_mean_size": 29.9, "mean_absolute_difference_in_changes_between_members_as_percent_of_their_mean_size": 725.0}, "ωB97M-V on a cluster against r²SCAN+rVV10": {"on_each_member's_sign": {"agree": 2, "disagree": 0}, "on_each_pair's_order": {"agree": 0, "disagree": 1}, "mean_difference": 0.045, "mean_absolute_difference_as_percent_of_the_mean_size": 10.8, "mean_absolute_difference_in_changes_between_members_as_percent_of_their_mean_size": 262.5}}}, {"quantity": "the saddle's energy from the gas, in eV", "methods_and_checks": ["Plane-wave PAW DFT on slabs in VASP 6.6.1, with no zero-point terms. A learned potential proposed the structures, r²SCAN+rVV10 converged them, and any other method is a single point on those. This sort of step missed our check against measurements. Against 4 measured apparent activation energies, of silanes with silica's OH and of water with Al–CH₃, with zero-point terms added, r²SCAN+rVV10 was off by 0.27 eV on average (31% of their mean size), and too low in 2. On the same structures the error was 0.26 eV (30%) in HSE06-D3(BJ), 0.28 eV (33%) in rev-vdW-DF2, 0.48 eV (56%) in RPBE. Of 5 differences over 0.3 eV between those cases, r²SCAN+rVV10 had the right sign in 3, and was off by 0.45 eV (55%) on average. One reference was measured in supercritical CO₂, and one is our slope through two measured rates. No barrier of a metal precursor, or on a nitride, was checked. As a rough test of energies, one molecule's ligand exchanges in r²SCAN+rVV10 released this share of a whole cycle's measured heat, which includes the film's condensation: 72% for Al₂O₃. These checks, and any counts of repeated searches, are from calculations in our DFT code, another code. On our DFT code's structures for 81 cases, VASP's barriers and energies differed from that code's by a mean 0.016 eV in r²SCAN+rVV10 (1.4% of their mean size), by 0.009 eV or less in HSE06-D3(BJ) and RPBE (under 1%), and by 0.031 eV in rev-vdW-DF2 (3%). In the 38 quickest of 64 cases that were repeated whole, r²SCAN+rVV10's values differed by a median 0.013 eV (1%). But three of those searches ended with another path or site, and had values up to fourfold, or 1.5 eV, apart. RPBE has no dispersion term, so can put a state that dispersion binds, as it does a large adsorbed molecule, far too high. The methods' agreement is therefore also counted without it. A value “on a cluster” is a hybrid's on the slab, corrected to the named method on a cluster that is cut from it, and so isn't independent of that hybrid's."], "members": [{"member": "Ti", "r²SCAN+rVV10": 0.57, "CCSD(T) on a cluster": 0.75, "HSE06-D3(BJ)": 0.69, "rev-vdW-DF2": 0.64, "RPBE": 1.3, "ωB97M-V on a cluster": 0.75}, {"member": "Zr", "r²SCAN+rVV10": 0.26, "CCSD(T) on a cluster": 0.43, "HSE06-D3(BJ)": 0.27, "rev-vdW-DF2": 0.28, "RPBE": 0.54, "ωB97M-V on a cluster": 0.39}], "agreement": {"margin": 0.03, "all methods but CCSD(T) on a cluster and RPBE and ωB97M-V on a cluster": {"on_each_member's_sign": {"agree": 2, "disagree": 0}, "on_each_pair's_order": {"agree": 1, "disagree": 0}}, "all methods": {"on_each_member's_sign": {"agree": 2, "disagree": 0}, "on_each_pair's_order": {"agree": 1, "disagree": 0}}, "HSE06-D3(BJ) against r²SCAN+rVV10": {"on_each_member's_sign": {"agree": 2, "disagree": 0}, "on_each_pair's_order": {"agree": 1, "disagree": 0}, "mean_difference": 0.065, "mean_absolute_difference_as_percent_of_the_mean_size": 15.7, "mean_absolute_difference_in_changes_between_members_as_percent_of_their_mean_size": 35.5}, "rev-vdW-DF2 against r²SCAN+rVV10": {"on_each_member's_sign": {"agree": 2, "disagree": 0}, "on_each_pair's_order": {"agree": 1, "disagree": 0}, "mean_difference": 0.045, "mean_absolute_difference_as_percent_of_the_mean_size": 10.8, "mean_absolute_difference_in_changes_between_members_as_percent_of_their_mean_size": 16.1}, "CCSD(T) on a cluster against r²SCAN+rVV10": {"on_each_member's_sign": {"agree": 2, "disagree": 0}, "on_each_pair's_order": {"agree": 1, "disagree": 0}, "mean_difference": 0.175, "mean_absolute_difference_as_percent_of_the_mean_size": 42.2, "mean_absolute_difference_in_changes_between_members_as_percent_of_their_mean_size": 3.2}, "RPBE against r²SCAN+rVV10": {"on_each_member's_sign": {"agree": 2, "disagree": 0}, "on_each_pair's_order": {"agree": 1, "disagree": 0}, "mean_difference": 0.505, "mean_absolute_difference_as_percent_of_the_mean_size": 121.7, "mean_absolute_difference_in_changes_between_members_as_percent_of_their_mean_size": 145.2}, "ωB97M-V on a cluster against r²SCAN+rVV10": {"on_each_member's_sign": {"agree": 2, "disagree": 0}, "on_each_pair's_order": {"agree": 1, "disagree": 0}, "mean_difference": 0.155, "mean_absolute_difference_as_percent_of_the_mean_size": 37.3, "mean_absolute_difference_in_changes_between_members_as_percent_of_their_mean_size": 16.1}}}, {"quantity": "the adsorption energy, in eV", "methods_and_checks": ["Plane-wave PAW DFT on slabs in VASP 6.6.1, with no zero-point terms. A learned potential proposed the structures, r²SCAN+rVV10 converged them, and any other method is a single point on those. This sort of step missed our check against measurements. Against 4 measured apparent activation energies, of silanes with silica's OH and of water with Al–CH₃, with zero-point terms added, r²SCAN+rVV10 was off by 0.27 eV on average (31% of their mean size), and too low in 2. On the same structures the error was 0.26 eV (30%) in HSE06-D3(BJ), 0.28 eV (33%) in rev-vdW-DF2, 0.48 eV (56%) in RPBE. Of 5 differences over 0.3 eV between those cases, r²SCAN+rVV10 had the right sign in 3, and was off by 0.45 eV (55%) on average. One reference was measured in supercritical CO₂, and one is our slope through two measured rates. No barrier of a metal precursor, or on a nitride, was checked. As a rough test of energies, one molecule's ligand exchanges in r²SCAN+rVV10 released this share of a whole cycle's measured heat, which includes the film's condensation: 72% for Al₂O₃. These checks, and any counts of repeated searches, are from calculations in our DFT code, another code. On our DFT code's structures for 81 cases, VASP's barriers and energies differed from that code's by a mean 0.016 eV in r²SCAN+rVV10 (1.4% of their mean size), by 0.009 eV or less in HSE06-D3(BJ) and RPBE (under 1%), and by 0.031 eV in rev-vdW-DF2 (3%). In the 38 quickest of 64 cases that were repeated whole, r²SCAN+rVV10's values differed by a median 0.013 eV (1%). But three of those searches ended with another path or site, and had values up to fourfold, or 1.5 eV, apart. RPBE has no dispersion term, so can put a state that dispersion binds, as it does a large adsorbed molecule, far too high. The methods' agreement is therefore also counted without it. A value “on a cluster” is a hybrid's on the slab, corrected to the named method on a cluster that is cut from it, and so isn't independent of that hybrid's."], "members": [{"member": "Ti", "r²SCAN+rVV10": -0.35, "CCSD(T) on a cluster": -0.33, "HSE06-D3(BJ)": -0.34, "rev-vdW-DF2": -0.31, "RPBE": 0.04, "ωB97M-V on a cluster": -0.33}, {"member": "Zr", "note": "In its adsorbed state a bond of the surface's own has already changed.", "r²SCAN+rVV10": -0.58, "CCSD(T) on a cluster": -0.54, "HSE06-D3(BJ)": -0.59, "rev-vdW-DF2": -0.52, "RPBE": -0.26, "ωB97M-V on a cluster": -0.56}], "agreement": {"margin": 0.03, "all methods but CCSD(T) on a cluster and RPBE and ωB97M-V on a cluster": {"on_each_member's_sign": {"agree": 2, "disagree": 0}, "on_each_pair's_order": {"agree": 1, "disagree": 0}}, "all methods": {"on_each_member's_sign": {"agree": 1, "disagree": 1}, "on_each_pair's_order": {"agree": 1, "disagree": 0}}, "HSE06-D3(BJ) against r²SCAN+rVV10": {"on_each_member's_sign": {"agree": 2, "disagree": 0}, "on_each_pair's_order": {"agree": 1, "disagree": 0}, "mean_difference": 0.0, "mean_absolute_difference_as_percent_of_the_mean_size": 2.2, "mean_absolute_difference_in_changes_between_members_as_percent_of_their_mean_size": 8.7}, "rev-vdW-DF2 against r²SCAN+rVV10": {"on_each_member's_sign": {"agree": 2, "disagree": 0}, "on_each_pair's_order": {"agree": 1, "disagree": 0}, "mean_difference": 0.05, "mean_absolute_difference_as_percent_of_the_mean_size": 10.8, "mean_absolute_difference_in_changes_between_members_as_percent_of_their_mean_size": 8.7}, "CCSD(T) on a cluster against r²SCAN+rVV10": {"on_each_member's_sign": {"agree": 2, "disagree": 0}, "on_each_pair's_order": {"agree": 1, "disagree": 0}, "mean_difference": 0.03, "mean_absolute_difference_as_percent_of_the_mean_size": 6.5, "mean_absolute_difference_in_changes_between_members_as_percent_of_their_mean_size": 8.7}, "RPBE against r²SCAN+rVV10": {"on_each_member's_sign": {"agree": 1, "disagree": 1}, "on_each_pair's_order": {"agree": 1, "disagree": 0}, "mean_difference": 0.355, "mean_absolute_difference_as_percent_of_the_mean_size": 76.3, "mean_absolute_difference_in_changes_between_members_as_percent_of_their_mean_size": 30.4}, "ωB97M-V on a cluster against r²SCAN+rVV10": {"on_each_member's_sign": {"agree": 2, "disagree": 0}, "on_each_pair's_order": {"agree": 1, "disagree": 0}, "mean_difference": 0.02, "mean_absolute_difference_as_percent_of_the_mean_size": 4.3, "mean_absolute_difference_in_changes_between_members_as_percent_of_their_mean_size": 0.0}}}, {"quantity": "the reaction energy, in eV", "methods_and_checks": ["Plane-wave PAW DFT on slabs in VASP 6.6.1, with no zero-point terms. A learned potential proposed the structures, r²SCAN+rVV10 converged them, and any other method is a single point on those. This sort of step missed our check against measurements. Against 4 measured apparent activation energies, of silanes with silica's OH and of water with Al–CH₃, with zero-point terms added, r²SCAN+rVV10 was off by 0.27 eV on average (31% of their mean size), and too low in 2. On the same structures the error was 0.26 eV (30%) in HSE06-D3(BJ), 0.28 eV (33%) in rev-vdW-DF2, 0.48 eV (56%) in RPBE. Of 5 differences over 0.3 eV between those cases, r²SCAN+rVV10 had the right sign in 3, and was off by 0.45 eV (55%) on average. One reference was measured in supercritical CO₂, and one is our slope through two measured rates. No barrier of a metal precursor, or on a nitride, was checked. As a rough test of energies, one molecule's ligand exchanges in r²SCAN+rVV10 released this share of a whole cycle's measured heat, which includes the film's condensation: 72% for Al₂O₃. These checks, and any counts of repeated searches, are from calculations in our DFT code, another code. On our DFT code's structures for 81 cases, VASP's barriers and energies differed from that code's by a mean 0.016 eV in r²SCAN+rVV10 (1.4% of their mean size), by 0.009 eV or less in HSE06-D3(BJ) and RPBE (under 1%), and by 0.031 eV in rev-vdW-DF2 (3%). In the 38 quickest of 64 cases that were repeated whole, r²SCAN+rVV10's values differed by a median 0.013 eV (1%). But three of those searches ended with another path or site, and had values up to fourfold, or 1.5 eV, apart. RPBE has no dispersion term, so can put a state that dispersion binds, as it does a large adsorbed molecule, far too high. The methods' agreement is therefore also counted without it. A value “on a cluster” is a hybrid's on the slab, corrected to the named method on a cluster that is cut from it, and so isn't independent of that hybrid's."], "members": [{"member": "Ti", "r²SCAN+rVV10": 0.22, "HSE06-D3(BJ)": 0.19, "rev-vdW-DF2": 0.2, "RPBE": -0.16}, {"member": "Zr", "note": "In RPBE another of its products lies lower.", "r²SCAN+rVV10": 0.22, "HSE06-D3(BJ)": 0.2, "rev-vdW-DF2": 0.23, "RPBE": -0.1}], "agreement": {"margin": 0.03, "all methods but RPBE": {"on_each_member's_sign": {"agree": 2, "disagree": 0}, "on_each_pair's_order": {"agree": 0, "disagree": 0, "too_close_to_tell": 1}}, "all methods": {"on_each_member's_sign": {"agree": 0, "disagree": 2}, "on_each_pair's_order": {"agree": 0, "disagree": 0, "too_close_to_tell": 1}}, "HSE06-D3(BJ) against r²SCAN+rVV10": {"on_each_member's_sign": {"agree": 2, "disagree": 0}, "on_each_pair's_order": {"agree": 0, "disagree": 0, "too_close_to_tell": 1}, "mean_difference": -0.025, "mean_absolute_difference_as_percent_of_the_mean_size": 11.4, "mean_absolute_difference_in_changes_between_members_as_percent_of_their_mean_size": null}, "rev-vdW-DF2 against r²SCAN+rVV10": {"on_each_member's_sign": {"agree": 2, "disagree": 0}, "on_each_pair's_order": {"agree": 0, "disagree": 0, "too_close_to_tell": 1}, "mean_difference": -0.005, "mean_absolute_difference_as_percent_of_the_mean_size": 6.8, "mean_absolute_difference_in_changes_between_members_as_percent_of_their_mean_size": null}, "RPBE against r²SCAN+rVV10": {"on_each_member's_sign": {"agree": 0, "disagree": 2}, "on_each_pair's_order": {"agree": 0, "disagree": 0, "too_close_to_tell": 1}, "mean_difference": -0.35, "mean_absolute_difference_as_percent_of_the_mean_size": 159.1, "mean_absolute_difference_in_changes_between_members_as_percent_of_their_mean_size": null}}}]}